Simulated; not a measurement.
{"series": "Wet etching by water, with 1 further water molecule: Si–H, with H or SiH₃ on the centre", "what_changes": "the number of SiH₃ groups on the centre", "about": "These values are gathered from the members' own records, and the series may have further members that aren't given here. A pair of members is compared in the methods that have both. The methods disagree on it if two put it in opposite orders, each by more than any stated margin, and it's otherwise too close to tell if one is within that margin. Signs are counted likewise. A percentage is null where the mean size is within the margin. Agreement between methods doesn't show that they're right.", "quantities": [{"quantity": "the free-energy barrier at 25 °C, in kJ/mol, as the largest rise from the separate reactants, their complex or an intermediate", "methods_and_checks": ["Each cluster is a free molecule, whose name gives the bond that breaks after a dash, or as atoms 1 and 2 of its SMILES, and one step's rate isn't a film's etch rate. The functionals' values are def2-TZVPD single points by PySCF 2.15.1, in SMD water unless another continuum is named, on B3LYP-D4's structures, which a learned potential proposed, and with B3LYP-D4's vibrations. Any CCSD(T) is Psi4 1.11's DLPNO, with MP2's correction to the basis limit and ωB97M-V's solvation. The separate reactants are the cluster alone, and the etchant with its waters, each at 1 mol/L but for water, which is pure. Every method's barrier is along the path whose top is the lowest found by ωB97M-V, though it may start from a minimum beside that path, and every method's highest free energy is on that same path, which needn't be the lowest by the other methods. These calculations missed their check against measurements. ωB97M-V's barriers are 13 kJ/mol (17%) off on average for molecules in water, and order 49 of 53 clearly different pairs rightly, but its differences are about as far off as the measured ones are large. Against films' etch rates it's 27 kJ/mol (30%) off for Si, Ge and their compounds, and 44 (54%) too low for metals' oxides. It orders only 24 of 35 clear pairs of films rightly, and wrongly makes nitride faster than silica in dilute HF, and Ge slower than Si in H₂O₂."], "members": [{"member": "SiH(SiH₃)₂–H", "note": "Direct.", "ωB97M-V": 164.4, "PBE0-D3(BJ)": 152.5, "r²SCAN-D4": 143.3, "LC-ωPBE-D3(BJ)": 167.8, "CCSD(T)": 176.9, "ωB97M-V in C-PCM": 166.7}, {"member": "Si(SiH₃)₃–H", "note": "Direct.", "ωB97M-V": 175.2, "PBE0-D3(BJ)": 163.4, "r²SCAN-D4": 154.4, "LC-ωPBE-D3(BJ)": 181.2, "CCSD(T)": 188.8, "ωB97M-V in C-PCM": 178.8}], "agreement": {"margin": 4.0, "all methods": {"on_each_member's_sign": {"agree": 2, "disagree": 0}, "on_each_pair's_order": {"agree": 1, "disagree": 0}}, "PBE0-D3(BJ) against ωB97M-V": {"on_each_member's_sign": {"agree": 2, "disagree": 0}, "on_each_pair's_order": {"agree": 1, "disagree": 0}, "mean_difference": -11.8, "mean_absolute_difference_as_percent_of_the_mean_size": 7.0, "mean_absolute_difference_in_changes_between_members_as_percent_of_their_mean_size": 0.9}, "r²SCAN-D4 against ωB97M-V": {"on_each_member's_sign": {"agree": 2, "disagree": 0}, "on_each_pair's_order": {"agree": 1, "disagree": 0}, "mean_difference": -20.9, "mean_absolute_difference_as_percent_of_the_mean_size": 12.3, "mean_absolute_difference_in_changes_between_members_as_percent_of_their_mean_size": 2.8}, "LC-ωPBE-D3(BJ) against ωB97M-V": {"on_each_member's_sign": {"agree": 2, "disagree": 0}, "on_each_pair's_order": {"agree": 1, "disagree": 0}, "mean_difference": 4.7, "mean_absolute_difference_as_percent_of_the_mean_size": 2.8, "mean_absolute_difference_in_changes_between_members_as_percent_of_their_mean_size": 24.1}, "CCSD(T) against ωB97M-V": {"on_each_member's_sign": {"agree": 2, "disagree": 0}, "on_each_pair's_order": {"agree": 1, "disagree": 0}, "mean_difference": 13.1, "mean_absolute_difference_as_percent_of_the_mean_size": 7.7, "mean_absolute_difference_in_changes_between_members_as_percent_of_their_mean_size": 10.2}, "ωB97M-V in C-PCM against ωB97M-V": {"on_each_member's_sign": {"agree": 2, "disagree": 0}, "on_each_pair's_order": {"agree": 1, "disagree": 0}, "mean_difference": 2.95, "mean_absolute_difference_as_percent_of_the_mean_size": 1.7, "mean_absolute_difference_in_changes_between_members_as_percent_of_their_mean_size": 12.0}}}, {"quantity": "the path's highest free energy above the separate reactants at 25 °C, in kJ/mol", "methods_and_checks": ["Each cluster is a free molecule, whose name gives the bond that breaks after a dash, or as atoms 1 and 2 of its SMILES, and one step's rate isn't a film's etch rate. The functionals' values are def2-TZVPD single points by PySCF 2.15.1, in SMD water unless another continuum is named, on B3LYP-D4's structures, which a learned potential proposed, and with B3LYP-D4's vibrations. Any CCSD(T) is Psi4 1.11's DLPNO, with MP2's correction to the basis limit and ωB97M-V's solvation. The separate reactants are the cluster alone, and the etchant with its waters, each at 1 mol/L but for water, which is pure. Every method's barrier is along the path whose top is the lowest found by ωB97M-V, though it may start from a minimum beside that path, and every method's highest free energy is on that same path, which needn't be the lowest by the other methods. These calculations missed their check against measurements. ωB97M-V's barriers are 13 kJ/mol (17%) off on average for molecules in water, and order 49 of 53 clearly different pairs rightly, but its differences are about as far off as the measured ones are large. Against films' etch rates it's 27 kJ/mol (30%) off for Si, Ge and their compounds, and 44 (54%) too low for metals' oxides. It orders only 24 of 35 clear pairs of films rightly, and wrongly makes nitride faster than silica in dilute HF, and Ge slower than Si in H₂O₂."], "members": [{"member": "SiH(SiH₃)₂–H", "ωB97M-V": 164.4, "PBE0-D3(BJ)": 152.5, "r²SCAN-D4": 143.3, "LC-ωPBE-D3(BJ)": 167.8, "CCSD(T)": 176.9, "ωB97M-V in C-PCM": 166.7}, {"member": "Si(SiH₃)₃–H", "ωB97M-V": 175.2, "PBE0-D3(BJ)": 163.4, "r²SCAN-D4": 154.4, "LC-ωPBE-D3(BJ)": 181.2, "CCSD(T)": 188.8, "ωB97M-V in C-PCM": 178.8}], "agreement": {"margin": 4.0, "all methods": {"on_each_member's_sign": {"agree": 2, "disagree": 0}, "on_each_pair's_order": {"agree": 1, "disagree": 0}}, "PBE0-D3(BJ) against ωB97M-V": {"on_each_member's_sign": {"agree": 2, "disagree": 0}, "on_each_pair's_order": {"agree": 1, "disagree": 0}, "mean_difference": -11.8, "mean_absolute_difference_as_percent_of_the_mean_size": 7.0, "mean_absolute_difference_in_changes_between_members_as_percent_of_their_mean_size": 0.9}, "r²SCAN-D4 against ωB97M-V": {"on_each_member's_sign": {"agree": 2, "disagree": 0}, "on_each_pair's_order": {"agree": 1, "disagree": 0}, "mean_difference": -20.9, "mean_absolute_difference_as_percent_of_the_mean_size": 12.3, "mean_absolute_difference_in_changes_between_members_as_percent_of_their_mean_size": 2.8}, "LC-ωPBE-D3(BJ) against ωB97M-V": {"on_each_member's_sign": {"agree": 2, "disagree": 0}, "on_each_pair's_order": {"agree": 1, "disagree": 0}, "mean_difference": 4.7, "mean_absolute_difference_as_percent_of_the_mean_size": 2.8, "mean_absolute_difference_in_changes_between_members_as_percent_of_their_mean_size": 24.1}, "CCSD(T) against ωB97M-V": {"on_each_member's_sign": {"agree": 2, "disagree": 0}, "on_each_pair's_order": {"agree": 1, "disagree": 0}, "mean_difference": 13.1, "mean_absolute_difference_as_percent_of_the_mean_size": 7.7, "mean_absolute_difference_in_changes_between_members_as_percent_of_their_mean_size": 10.2}, "ωB97M-V in C-PCM against ωB97M-V": {"on_each_member's_sign": {"agree": 2, "disagree": 0}, "on_each_pair's_order": {"agree": 1, "disagree": 0}, "mean_difference": 2.95, "mean_absolute_difference_as_percent_of_the_mean_size": 1.7, "mean_absolute_difference_in_changes_between_members_as_percent_of_their_mean_size": 12.0}}}, {"quantity": "the free energy of the whole reaction with the neutral reagent, between separate molecules with no explicit water at 25 °C, in kJ/mol", "methods_and_checks": ["Each cluster is a free molecule, whose name gives the bond that breaks after a dash, or as atoms 1 and 2 of its SMILES, and one step's rate isn't a film's etch rate. The functionals' values are def2-TZVPD single points by PySCF 2.15.1, in SMD water unless another continuum is named, on B3LYP-D4's structures, which a learned potential proposed, and with B3LYP-D4's vibrations. Any CCSD(T) is Psi4 1.11's DLPNO, with MP2's correction to the basis limit and ωB97M-V's solvation. The separate reactants are the cluster alone, and the etchant with its waters, each at 1 mol/L but for water, which is pure.", "Against eight measured equilibria, ωB97M-V's net reactions are 28 kJ/mol (109%) too favourable for the four in which HF replaces a borate's OH, and 6 (47%) off on average for the rest."], "members": [{"member": "SiH(SiH₃)₂–H", "ωB97M-V": -41.3, "PBE0-D3(BJ)": -34.7, "r²SCAN-D4": -45.9, "LC-ωPBE-D3(BJ)": -37.4, "CCSD(T)": -39.3, "ωB97M-V in C-PCM": -48.6}, {"member": "Si(SiH₃)₃–H", "ωB97M-V": -34.3, "PBE0-D3(BJ)": -27.4, "r²SCAN-D4": -38.5, "LC-ωPBE-D3(BJ)": -30.3, "CCSD(T)": -31.4, "ωB97M-V in C-PCM": -41.6}], "agreement": {"margin": 4.0, "all methods": {"on_each_member's_sign": {"agree": 2, "disagree": 0}, "on_each_pair's_order": {"agree": 1, "disagree": 0}}, "PBE0-D3(BJ) against ωB97M-V": {"on_each_member's_sign": {"agree": 2, "disagree": 0}, "on_each_pair's_order": {"agree": 1, "disagree": 0}, "mean_difference": 6.75, "mean_absolute_difference_as_percent_of_the_mean_size": 17.9, "mean_absolute_difference_in_changes_between_members_as_percent_of_their_mean_size": 4.3}, "r²SCAN-D4 against ωB97M-V": {"on_each_member's_sign": {"agree": 2, "disagree": 0}, "on_each_pair's_order": {"agree": 1, "disagree": 0}, "mean_difference": -4.4, "mean_absolute_difference_as_percent_of_the_mean_size": 11.6, "mean_absolute_difference_in_changes_between_members_as_percent_of_their_mean_size": 5.7}, "LC-ωPBE-D3(BJ) against ωB97M-V": {"on_each_member's_sign": {"agree": 2, "disagree": 0}, "on_each_pair's_order": {"agree": 1, "disagree": 0}, "mean_difference": 3.95, "mean_absolute_difference_as_percent_of_the_mean_size": 10.4, "mean_absolute_difference_in_changes_between_members_as_percent_of_their_mean_size": 1.4}, "CCSD(T) against ωB97M-V": {"on_each_member's_sign": {"agree": 2, "disagree": 0}, "on_each_pair's_order": {"agree": 1, "disagree": 0}, "mean_difference": 2.45, "mean_absolute_difference_as_percent_of_the_mean_size": 6.5, "mean_absolute_difference_in_changes_between_members_as_percent_of_their_mean_size": 12.9}, "ωB97M-V in C-PCM against ωB97M-V": {"on_each_member's_sign": {"agree": 2, "disagree": 0}, "on_each_pair's_order": {"agree": 1, "disagree": 0}, "mean_difference": -7.3, "mean_absolute_difference_as_percent_of_the_mean_size": 19.3, "mean_absolute_difference_in_changes_between_members_as_percent_of_their_mean_size": 0.0}}}]}